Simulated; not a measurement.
{"formula": "Ca3NiSn3", "space_group": "C2/m", "property": "relaxed structure and formation energy", "method": {"name": "r²SCAN", "program": "dft", "known_error": "On alloys and other crystals with few anions or none in our tests, it missed measured formation enthalpies by 0.05 eV per atom and volumes by 1.5% on average. Its competing phases and elements may have used any of our builds. Put on one zero, their energies agreed within 0.13 meV per atom in nine of ten, but about one magnetic run in fifty ended in another state."}, "notes": ["A learned potential took the relaxation's first steps, and DFT finished it. No distortion of lower symmetry was looked for, except any that an order of spins or orbitals brings, so the crystal may be unstable against one.", "The values with spin–orbit coupling rest on a further run, with no atom moved. All the others leave it out.", "The hull is built from a list of measured and predicted phases of these elements, in the same method. Most of those were relaxed by a learned potential and then loosely by DFT, which in a few left the potential's cell as it was.", "In our tests the cohesive energies of 22 transition metals missed by 0.4 eV per atom on average, and a compound carries its elements' errors in proportion.", "The states at the Fermi level are averaged over about 0.1 eV.", "A label such as Ca1 counts that element's sites, in the structure's order.", "The formation energy is relative to fcc Ca, ferromagnetic fcc Ni and grey Sn.", "Our list of phases has no other structure of this formula, so none was compared.", "r²SCAN puts grey tin, the reference for Sn, about 0.1 eV per atom too far below white tin, the metal (against the real difference in Mehl et al., arXiv:2010.07168). So a metal's formation energy can be about 0.1 eV too high for each Sn atom, as our fit to measured intermetallics also finds, with a wide scatter. That changes its energy above the hull only where elemental Sn is a competing phase."], "structure": {"cell": {"a": 11.223, "b": 4.613, "c": 15.069, "beta": 110.06}, "sites": [["Ca", "4i", 0.0279, 0, 0.3876], ["Ca", "4i", 0.0946, 0, 0.917], ["Ca", "4i", 0.2444, 0, 0.2363], ["Ni", "4i", 0.2547, 0, 0.601], ["Sn", "4i", 0.3465, 0, 0.4586], ["Sn", "4i", 0.3812, 0, 0.9214], ["Sn", "4i", 0.4574, 0, 0.7537]], "relaxed_in": "r²SCAN", "before_relaxation": {"source": "a calculated one from the Alexandria database", "space_group": "C2/m", "cell": {"a": 11.275, "b": 4.627, "c": 15.21, "beta": 109.86}, "sites": [["Ca", "4i", 0.0268, 0, 0.3873], ["Ca", "4i", 0.0944, 0, 0.9169], ["Ca", "4i", 0.2445, 0, 0.2371], ["Ni", "4i", 0.2549, 0, 0.6028], ["Sn", "4i", 0.3467, 0, 0.4595], ["Sn", "4i", 0.3805, 0, 0.9216], ["Sn", "4i", 0.4585, 0, 0.7541]]}}, "values": {"formation_energy_eV_per_atom": -0.645, "energy_above_hull_meV_per_atom": 0, "cohesive_energy_eV_per_atom": 3.6, "band_gap_eV": 0.0, "states_at_fermi_level_per_eV_per_atom": 0.36, "unenhanced_sommerfeld_coefficient_mJ_per_K2_per_mol_of_atoms": 0.85, "density_g_per_cm3": 4.85, "volume_Å3_per_atom": 26.17, "magnetic_order": "none", "formation_energy_with_spin_orbit_eV_per_atom": -0.647, "band_gap_with_spin_orbit_eV": 0.0, "states_at_fermi_level_with_spin_orbit_per_eV_per_atom": 0.36, "dimensions_of_bonding": 3, "is_polar": false, "nearest_neighbours_Å": {"Ni–Sn": 2.59, "Sn–Sn": 2.9, "Ca–Sn": 3.15}, "neighbours": {"Ca1": "7 Sn at 3.18 to 3.48 Å, 4 Ni (1 at 3.24, 2 at 3.32 and 1 at 3.35 Å) and 4 Ca (1 at 3.65, 1 at 3.86 and 2 at 3.96 Å)", "Ca2": "7 Sn (1 at 3.19, 2 at 3.30 and 4 at 3.34 Å) and 2 Ca at 3.71 and 3.79 Å", "Ca3": "6 Sn at 3.15 to 3.30 Å, 2 Ni at 3.36 Å and 4 Ca (1 at 3.71, 1 at 3.86 and 2 at 3.96 Å)", "Ni": "4 Sn (2 at 2.59, 1 at 2.62 and 1 at 2.68 Å) and 6 Ca at 3.24 to 3.36 Å", "Sn1": "3 Ni (2 at 2.59 and 1 at 2.68 Å), 6 Ca at 3.15 to 3.48 Å and 1 Sn at 3.24 Å", "Sn2": "2 Sn at 2.90 and 2.93 Å and 7 Ca at 3.19 to 3.34 Å", "Sn3": "1 Ni at 2.62 Å, 1 Sn at 2.93 Å and 7 Ca at 3.18 to 3.34 Å"}, "shortest_distances_of_other_pairs_Å": {"Ni–Ni": 3.79}, "lowest_mixture_of_other_formulas": [{"formula": "Ca2NiSn2", "space_group": "C2/m", "share_of_atoms": 0.714, "formation_energy_eV_per_atom": -0.602, "structure_is_from": "OQMD"}, {"formula": "CaSn", "space_group": "Cmcm", "share_of_atoms": 0.286, "formation_energy_eV_per_atom": -0.75, "structure_is_from": "the Materials Project"}], "energy_above_that_mixture_meV_per_atom": -1}, "notes_on_the_results": {"notes": ["The relaxed crystal is itself among the listed phases, one from Alexandria.", "No lower state came from starting with parallel or opposed spins."]}, "run_times": {"relaxation_and_ground_state": ["The learned potential PET-OMat, first guess at the structure, which DFT may not use (14 atoms): 12 s on 4 vCPUs (AMD EPYC).", "r²SCAN single point, 7 runs: from 18 s (14 atoms, 120 k-points, light settings) to 1.8 min (14 atoms, 120 k-points, spin-polarised, light settings) on 4 vCPUs, summing to 6.5 min.", "r²SCAN single point, 3 runs (light settings): from 7 s (14 atoms, 120 k-points) to 27 s (28 atoms, 60 k-points, spin-polarised) on 16 vCPUs (AMD EPYC), summing to 60 s.", "r²SCAN single point (28 atoms, 60 k-points, spin-polarised, light settings): 4 s on one H100 GPU.", "r²SCAN relaxation (14 atoms, 120 k-points, 6 steps): 86 s on 4 vCPUs (Intel Xeon Platinum 8259CL).", "r²SCAN single point with band energies (14 atoms, 144 k-points, bands at 215 k-points): 4 s on one H100 GPU.", "r²SCAN single point with density of states (14 atoms, 64 k-points, 512-point k-mesh for the density of states): 43 s on 4 vCPUs (AMD EPYC 9R45).", "r²SCAN+SOC single point with density of states (14 atoms, 64 k-points, 512-point k-mesh for the density of states): 4.6 min on 16 vCPUs (AMD EPYC).", "Together these used 2.1 vCPU-hours and 7 s of an H100."]}}